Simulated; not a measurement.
{"formula": "TlClO3", "space_group": "R3m", "property": "dielectric response", "method": {"name": "r²SCAN perturbation theory, at 0 K", "program": "dft", "known_error": "In our tests against measurements, in r²SCAN, electronic permittivities of main-group and closed-shell compounds were typically 4% too high (65 crystals), and static ones under 20 were 4% off (85, mostly measured at room temperature)."}, "notes": ["The indices and the reflectance, at normal incidence, hold well below the gap and above the vibrations, and the polarisability is by Clausius and Mossotti's relation. A single permittivity is a mean over directions, and the single index and the reflectance follow from the mean electronic permittivity. The principal indices are listed lowest first, and the birefringence is their spread.", "Tensors have x along a and y in the plane of a and b, and a Born tensor is that of the atom at its site's listed position, with a row for each direction of the field.", "The listed frequencies are harmonic, at Γ and transverse, with each degenerate set given once. Stability away from Γ wasn't calculated.", "The static permittivity is for a cell that keeps its shape, so it leaves out any part from a piezoelectric strain.", "The values leave out spin–orbit coupling.", "The remaining notes are on the crystal's structure and ground state.", "The gap in r²SCAN is typically 20 to 30% too narrow, by our tests.", "With spin–orbit coupling a gap in r²SCAN is usually too narrow, so it needn't be nearer the real one than the gap without."], "structure": {"cell": {"a": 6.049, "c": 8.096}, "sites": [["Tl", "3a", 0, 0, 0], ["Cl", "3a", 0, 0, 0.4765], ["O", "9b", 0.1321, 0.8679, 0.4059]], "relaxed_in": "r²SCAN", "starting_structure": "a calculated one from the Materials Project"}, "values": {"static_permittivity": 15.6, "electronic_permittivity": 3.23, "ionic_permittivity": 12.4, "refractive_index": 1.8, "principal_refractive_indices": [1.707, 1.839, 1.839], "birefringence": 0.132, "reflectance_below_the_gap": 0.081, "electronic_polarisability_Å3_per_formula_unit": 8.7, "static_permittivity_tensor": [[18.0, 0, 0], [0, 18.0, 0], [0, 0, 10.9]], "electronic_permittivity_tensor": [[3.38, 0, 0], [0, 3.38, 0], [0, 0, 2.91]], "born_charges_e": [{"site": "Tl", "mean": 1.83, "tensor": [[1.95, 0, 0], [0, 1.95, 0], [0, 0, 1.59]]}, {"site": "Cl", "mean": 2.49, "tensor": [[3.31, 0, 0], [0, 3.31, 0], [0, 0, 0.87]]}, {"site": "O", "mean": -1.44, "tensor": [[-2.06, 0.53, 0.49], [0.53, -1.44, -0.28], [-0.04, 0.02, -0.82]]}], "infrared_active_frequencies_cm-1": [56, 60, 141, 467, 598, 916, 929], "permittivity_that_each_adds": [2.61, 9.01, 0.25, 0.09, 0.04, 0.39, 0.01], "other_optical_frequencies_cm-1": [124], "highest_polar_longitudinal_frequency_cm-1": 994}, "ground_state": {"method": "r²SCAN", "program": "dft", "energy_above_hull_meV_per_atom": 174, "magnetic_order": "none"}, "notes_on_the_results": {"notes": ["Of the 12.4 that the ions add to the mean permittivity, 9.01 comes from the vibration at 60 cm⁻¹ (kinetic energy 48% O, 28% Tl and 24% Cl) and 2.61 from that at 56 cm⁻¹ (41% O, 30% Cl and 29% Tl). The polar vibrations' mean frequency, weighted by what each adds and taken over inverse squares, is 61 cm⁻¹.", "The lowest optical vibration's kinetic energy is 41% O, 30% Cl and 29% Tl, and the highest one's 73% O and 27% Cl."]}, "run_times": {"this_property": ["r²SCAN DFPT Γ-point phonons, permittivity and Born charges with their ground state (5 atoms, 108 k-points, further k-points of its own for the field's response): 36 s on 4 vCPUs (Intel Xeon)."]}}